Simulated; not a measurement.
{"formula": "Sn", "space_group": "Fd-3m", "property": "relaxed structure and ground state", "method": {"name": "PBE+D3", "program": "dft", "in_general": "The crystal is relaxed with density functional theory in a plane-wave PAW code, using PBE+D3, with spin. That is PBE, a GGA functional, with the D3(BJ) correction for dispersion forces. DFT starts from a learned potential's guess (PET-MAD or PET-OMat) where that lies near the starting structure, and from the starting structure too where the guess goes far. A few collinear magnetic orders are tried wherever a moment survives, and the relaxation keeps the starting symmetry unless such an order lowers it. All this is at 0 K, for perfectly ordered crystals, without zero-point energy, spin–orbit coupling or a Hubbard U."}, "structure": {"origin_choice": 2, "cell": {"a": 6.572}, "sites": [["Sn", "8a", 0.125, 0.125, 0.125]], "relaxed_in": "PBE+D3", "starting_structure": "a measured one from the Crystallography Open Database", "before_relaxation": {"space_group": "Fd-3m", "origin_choice": 2, "cell": {"a": 6.491}, "sites": [["Sn", "8a", 0.125, 0.125, 0.125]]}}, "values": {"volume_Å3_per_atom": 35.49, "density_g_per_cm3": 5.55, "formation_energy_eV_per_atom": 0.049, "band_gap_eV": 0.0, "magnetic_order": "none"}, "measured": ["Measured at an unlisted temperature: a = 6.491 Å (Wyckoff, Crystal Structures, volume 1, 1963; COD 9008568). The relaxed volume is 3.8% larger."], "notes_on_the_results": {"notes": ["Relaxed Sn: space group Fd-3m, 2 atoms in the primitive cell, 35.49 Å³ per atom, 5.55 g/cm³", "Neighbours: Sn has 4 Sn at 2.85 Å [tetrahedron].", "Formation energy: 0.049 eV per atom, from white Sn (space group I4_1/amd; PBE+D3 puts this form 49 meV per atom lower than grey Sn).", "Magnetism: no moments survive from a start with parallel spins.", "Band gap (PBE+D3): none, as the valence and conduction bands overlap, by at least 0.16 eV. The density of states at the Fermi level, averaged over about 0.1 eV, is 0.06 per eV per atom."]}, "run_times": {"this_calculation": ["PBE+D3 single point (2 atoms, 5×5×5 k-mesh, spin-polarised): 4 s on 4 vCPUs (Intel Xeon).", "PBE+D3 relaxation, 2 runs (2 atoms): 11 s (11×11×11 k-mesh, 4 steps) and 22 s (14×14×14 k-mesh, 3 steps) on 4 vCPUs (Intel Xeon).", "PBE+D3 single point with band energies, 4 runs (2 atoms, 9×9×9 k-mesh): from 1 s (bands at 11 k-points) to 9 s (bands at 332 k-points) on 4 vCPUs, summing to 19 s.", "s-dftd3, D3 dispersion energies at several volumes (2 atoms): 1 s on 4 vCPUs (AMD EPYC).", "Together these used 3.8 vCPU-minutes."]}}